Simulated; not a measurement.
{"formula": "MgCdO2", "space_group": "R3m", "property": "point defect", "of": {"defect": "Mg vacancy"}, "method": {"name": "r²SCAN supercell at one k-point, searched from several starting structures in PBEsol, corrected for its size, and set against HSE06's band edges", "program": "VASP 6.6.1, with our DFT code for the band edges and the permittivity, and pydefect 0.10.1 for the correction", "known_error": "This sort of defect wasn't checked systematically, but donors' levels deeper than 0.1 eV were 0.4 eV from measured ones on average, and anion vacancies' 0.6 eV, and localised holes were up to 0.8 eV too deep; formation energies were 0.5 eV off for Schottky and Frenkel pairs, nearly all in halides, and a like calculation of neutral oxygen vacancies was 0.8 eV off."}, "notes": ["Charges from +2 to −2 were calculated, in a supercell of 64 atoms whose images lie 9.6 Å apart. There, at one mean-value k-point, away from Γ, VASP relaxed 37 defect structures with PBEsol, and then, with r²SCAN, the best at each charge that the defect held. A relaxation stops, often at its first step in the second functional, once it is predicted to gain under 4 meV more in the first or 8 meV in the second, and that gain is counted. One that runs out of steps may have up to 50 meV left. The size correction (after Kumagai and Oba) uses a static permittivity of 7.1 to 8.0 by axis.", "The remaining notes are on the crystal's structure and ground state.", "The gap of an oxide of Zn, Cd, In or tetravalent Sn in r²SCAN is often half the real one."], "caution": "Some of these results are doubtful; see the notes after them.", "values": {"host_band_gap_eV": 2.17, "stable_charges": null, "transition_levels": [{"charges": "+2/+1", "above_valence_band_eV": 0.25, "below_conduction_band_eV": 1.92}, {"charges": "+1/0", "above_valence_band_eV": null, "below_conduction_band_eV": null}, {"charges": "0/-1", "above_valence_band_eV": null, "below_conduction_band_eV": null}, {"charges": "-1/-2", "above_valence_band_eV": 1.61, "below_conduction_band_eV": 0.56, "kind": "hole localised at the defect"}], "formation_energy_with_fermi_level_at_valence_band_top_eV": {"+2": 3.25, "+1": 3.5, "0": null, "-1": 4.71, "-2": 6.32}, "formation_energy_with_fermi_level_in_mid_gap_eV": null, "growth_for_these_energies": {"favours_the_defect": "most", "chemical_potentials_from_elements_at_0_K_eV": {"Mg": -4.85}, "in_equilibrium_with": ["the phases into which the crystal would decompose, in its place", "O₂ gas at 1000 K and 1 bar", "solid MgO from the Materials Project"]}, "opposite_growth": {"chemical_potentials_from_elements_at_0_K_eV": {"Mg": -3.43}, "in_equilibrium_with": ["the phases into which the crystal would decompose, in its place", "elemental Cd", "solid CdO from the Materials Project", "solid MgO from the Materials Project"], "adds_to_formation_energy_eV": 1.41}, "unpaired_electrons": {"+2": 2, "+1": 1, "0": 0, "-1": 1, "-2": 0}}, "structure": {"cell": {"a": 3.37, "c": 17.02}, "sites": [["Mg", "3a", 0, 0, 0], ["Cd", "3a", 0, 0, 0.4965], ["O", "3a", 0, 0, 0.3676], ["O", "3a", 0, 0, 0.8858]], "relaxed_in": "r²SCAN", "starting_structure": "a calculated one from the Alexandria database"}, "ground_state": {"method": "r²SCAN", "program": "our DFT code", "energy_above_hull_meV_per_atom": 153, "magnetic_order": "none"}, "notes_on_the_results": {"notes": ["Aligned by the mean electrostatic potential, HSE06's valence-band top lies 0.71 eV below r²SCAN's, and its conduction-band bottom 0.26 eV above r²SCAN's, whose gap is 1.20 eV with the supercell's settings. Unless it is said below, a deep level stays put while those edges move, so its depth changes by that edge's shift.", "The charges' crossing (+1/−2) lies 0.94 eV above the valence-band top. At the level (−1/−2) the hole is localised on a single O (one with 3 Cd neighbours). Its energy is taken from the orbital that it empties, in the distorted cell with that orbital filled, since r²SCAN would spread it out, and moves with the valence-band top from r²SCAN to HSE06.", "At a charge of −2, its 4 nearest O (at first 1.94 to 2.03 Å away) move by 0.1 to 0.5 Å outwards. At a charge of +1, with one unpaired electron and 66% of the atoms' spin on one O, one O atom nearby moves 2.2 Å, into the empty site, and then has 1 O at 1.39 Å. At a charge of +2, with two unpaired electrons and 79% of the atoms' spin on three O, one O atom nearby moves 2.1 Å, into the empty site, and then has 1 O at 1.39 Å. At a charge of −1 the defect has the localised hole. 80% of its orbital is on one O. The O's 3 bonds to Cd, of 2.10 Å, lengthen by 0.06 Å. The O moves 0.42 Å relative to those neighbours.", "At a charge of 0 it or the atoms near it can rearrange, but the best such structure that was found misses being stable by 0.32 eV where it comes nearest: one O atom nearby moves 1.5 Å, and then has 1 O at 1.51 Å.", "These energies put the crystal 153 meV per atom above its competing phases of other formulas, so it is taken as level with them, which narrows the chemical potentials' range or fixes them.", "The following capture's numbers are only for information, and aren't settled, since the energy of one of its two charges isn't. At a charge of +1 the defect can capture an electron from the conduction-band bottom, which frees 1.25 eV. The atoms then move, by 9.0 amu^½ Å in mass-weighted distance, and give 1.01 eV to phonons, so the emission peaks at 0.24 eV. Of that relaxation, 0.22 eV is the correction for the cell's size, mostly for the ions' polarisation beyond it. The motion and its forces are only those within the cell. By the forces that set off that motion, the phonons' mean energy is 48 meV, and so the Huang–Rhys factor is 21. That makes the band 0.52 eV wide at half its height in the cold, and 0.61 eV at 300 K. The two states' parabolas cross 0.01 eV up, which is the classical barrier to capture without light. Any error in HSE06's gap passes into these energies. This capture is at the level (+1/0), 0.92 eV above the valence-band top and 1.25 eV below the conduction-band bottom. That isn't among the levels above, since the state at a charge of 0 misses being stable by 0.32 eV where it comes nearest. In that state, one O atom nearby moves 1.5 Å, and then has 1 O at 1.51 Å.", "At a charge of 0 or above, the vacancy's holes can bond the anions around it in many ways. So further starting structures brought those anions together, or moved one towards the empty site. The most promising new structures, if any, were also relaxed in r²SCAN, and count where it finds them clearly lower. A still lower one isn't ruled out. That near the valence-band top, and at so high a charge, (+2/+1) may not lie in the gap at all, given the error of the correction for the cell's size.", "The closed shell at a charge of 0 came out unstable beside a stable open one, from whose structure it wasn't started. So a lower form or spin of it may have been missed, and its energy and levels aren't settled. That charge may be the lowest in mid-gap, so the energy there isn't settled. Whether the perfect crystal traps a hole as deeply isn't known.", "These numbers aren't settled, and are only for information. The charges that came out stable are +2, +1, −1 and −2. With the Fermi level at the valence-band top, the formation energy came out at 4.43 eV at a charge of 0. Counted from the valence-band top, the runs put the level (+1/−1) at 0.60 eV. In mid-gap the formation energy came out at 3.62 eV.", "O₂ is taken as no richer than at 1000 K and 1 bar, and all else is at 0 K. No growth is in equilibrium with so unstable a crystal. Its own atoms' chemical potentials are on average 0.15 eV higher than those that are used, and one element's may be many times that, which would shift the formation energies, but not the levels.", "The level (+2/+1) lies inside r²SCAN's own valence band, and would leave the gap if it moved with that edge to HSE06's. Each charge's spin was chosen at a k-point that splits degenerate levels, and in PBEsol unless another came close there, so a higher one may be the true one. Only the nearest neighbours are listed, so longer bonds may be left out.", "The remaining notes are on the crystal's structure and ground state.", "Another structure of this formula, one from OQMD in space group R-3m, lies 95 meV per atom below the crystal."]}, "run_times": {"this_property": ["Our DFT code, r²SCAN single point (4 atoms, 196 k-points): 5 s on 4 vCPUs (Intel Xeon).", "Our DFT code, HSE06 single point (4 atoms, 256 k-points): 11 s on 16 vCPUs (Intel Xeon).", "Our DFT code, r²SCAN single point with band energies (4 atoms, 432 k-points, bands at 4 k-points): 5 s on 4 vCPUs (Intel Xeon).", "Our DFT code, r²SCAN DFPT Γ-point phonons, permittivity and Born charges with their ground state (4 atoms, 500 k-points, further k-points of its own for the field's response): 18 s on 16 vCPUs (Intel Xeon).", "pydefect, finite-size charge corrections, 41 runs: 2 to 6 s each on 4 vCPUs, summing to 2.2 min.", "Its runs, timed or not, include those on the perfect crystal, and any on an element, but not those behind its hull of competing phases."]}}